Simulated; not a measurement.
{"formula": "Ti2TaFe3", "space_group": "P4/mmm", "property": "magnetic ground state among collinear orders", "method": {"name": "r²SCAN", "program": "dft", "known_error": "On metals of V to Ni other than oxides and halides in our tests, it told rightly whether a magnet has a net moment or is an antiferromagnet in 82 of 96, made strong magnets' net moments 14% too large on average, and gave moments to 13 of 22 that have no magnetic order. Its competing phases and elements may have used any of our builds. Put on one zero, their energies agreed within 0.13 meV per atom in nine of ten, but about one magnetic run in fifty ended in another state."}, "notes": ["The moments are spins alone, and a site's is that within a sphere whose radius is about 0.4 of its atom's shortest bond.", "A label such as Fe1 counts that element's sites, in the structure's order.", "The values with spin–orbit coupling rest on a further run, with no atom moved and the spins started along c. All the others leave it out.", "r²SCAN puts the magnetic metals Cr, Fe and Co too low in energy beside many of their compounds, so one that has been made can seem unstable, most of all where that element is among its competing phases.", "Plain r²SCAN's moments in the antiferromagnetic metals that we tested were about right where the measured ones are large, but 1 to 2 μB too high where those are about 2 μB or less. Plain r²SCAN also gives moments, small or large, to many metals that have no magnetic order."], "caution": "Some of these results are doubtful; see the notes after them.", "values": {"magnetic_order": "antiferromagnetic", "kind_of_order_is_decided_in_this_method": false, "net_moment_μB_per_formula_unit": 0.0, "site_moments_μB": {"Ti": [0.62, -0.62], "Fe1": [1.33, -1.33], "Fe2": [1.33, -1.33]}, "with_spin_orbit": {"sizes_of_spin_moments_μB": {"Ti": 0.62, "Fe": 1.33}}, "without_it_on_the_same_k_points": {"sizes_of_spin_moments_μB": {"Ti": 0.61, "Fe": 1.33}}, "list_of_orders": [{"order": "Fe opposed to Ti (spins opposed in all of the Fe1–Ti pairs at 2.58 Å, none of the Fe1–Fe2 pairs at 2.99 Å, none of the Fe1–Fe1 pairs at 3.00 Å, none of the Fe2–Fe2 pairs at 3.00 Å and none at 3.04 Å)", "energy_meV_per_magnetic_atom": 0}, {"order": "the ground state's order (spins opposed in all of the Fe1–Ti pairs at 2.58 Å, none of the Fe1–Fe2 pairs at 2.99 Å, none of the Fe1–Fe1 pairs at 3.00 Å, none of the Fe2–Fe2 pairs at 3.00 Å and all at 3.04 Å)", "energy_meV_per_magnetic_atom": 2.9}, {"order": "spins opposed in none of the Fe1–Fe2 pairs at 2.99 Å, half of the Fe1–Fe1 pairs at 3.00 Å, half of the Fe2–Fe2 pairs at 3.00 Å and none at 3.04 Å (no moment on Ti)", "energy_meV_per_magnetic_atom": 11.3}]}, "structure": {"cell": {"a": 3.02, "c": 8.897}, "sites": [["Ti", "2g", 0, 0, 0.3373], ["Ta", "1a", 0, 0, 0], ["Fe", "1d", 0.5, 0.5, 0.5], ["Fe", "2h", 0.5, 0.5, 0.1673]], "relaxed_in": "r²SCAN", "starting_structure": "a calculated one from the Alexandria database"}, "ground_state": {"method": "r²SCAN", "program": "dft", "energy_above_hull_meV_per_atom": 31}, "notes_on_the_results": {"notes": ["By their coarse meshes of k-points, the list's energies can be several meV off.", "The magnetic order is undecided, since the lowest states are too close to rank with confidence. One of them has a net moment of 1.1 μB per formula unit, and the values are for another. Spins are parallel out to 2.96 Å, and opposed in all of the Fe2–Fe2 pairs at 2.98 Å and in none of the Fe1–Fe1 pairs at 3.02 Å. The spins form (001) layers 3.0 Å apart, three up and three down.", "This is the lowest state found from 36 collinear starts. The list's distances and energies, per Fe, are from rougher runs with fewer k-points, on the structure relaxed from parallel spins. With the two compared states relaxed and with the full k-points, this state lies 1.7 meV per Fe below the state that parallel spins led to. The order that is lowest in the list ends 1.7 meV per Fe above this one. Some spins of a parallel start turned over by themselves, so there is no relaxed parallel state to compare with. The list leaves out further states, from +14.6 up."]}}